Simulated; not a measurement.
{"formula": "YWMnSi2", "space_group": "I-4m2", "property": "electric field gradients and quadrupole couplings", "method": {"name": "r²SCAN", "program": "dft", "known_error": "In our tests on 74 crystals, none a known magnet or with a U, 83 quadrupole couplings lay typically 10% from the measured ones, but small ones can be far off, and in four salts with nearly degenerate d orbitals Fe's Mössbauer splittings were mostly 1.6 to 3 times too large."}, "notes": ["The gradients are for atoms at rest. Vzz is the tensor's principal value of largest size. A coupling is the size of eQVzz/h, for the isotope's tabulated quadrupole moment Q (Stone, IAEA, INDC(NDS)-0833, 2021).", "Spin–orbit coupling is left out, which can move the gradients at and beside W. In our tests it moved some heavy elements' by next to nothing, and Bi's in Bi₂Se₃ by over half.", "We haven't compared a gradient at W with measurement, so the known error doesn't cover it.", "The gradients are those of the magnetic state, whose order, uneven filling of the orbitals or slight distortion can give a site a gradient or an asymmetry that the structure's symmetry forbids. Where it makes a site's atoms differ, the largest is given. An NQR line leaves out the hyperfine field of that order, which would split it.", "The remaining notes are on the crystal's structure and ground state.", "r²SCAN can give a metal moments that are too large, or that the real one lacks, and can choose the wrong order."], "caution": "Some of these results are doubtful; see the notes after them.", "structure": {"cell": {"a": 3.942, "c": 10.968}, "sites": [["Y", "2a", 0, 0, 0], ["W", "2c", 0, 0.5, 0.25], ["Mn", "2d", 0, 0.5, 0.75], ["Si", "4e", 0, 0, 0.3893]], "relaxed_in": "r²SCAN", "starting_structure": "a calculated one from the Alexandria database"}, "values": {"sites": {"Y": {"Vzz_1e21_V_per_m2": -5.52, "asymmetry": 0.0}, "W": {"Vzz_1e21_V_per_m2": -10.4, "asymmetry": 0.0}, "Mn": {"Vzz_1e21_V_per_m2": 4.64, "asymmetry": 0.0, "Vzz_axis": "along c", "isotope": "55Mn", "quadrupole_coupling_size_MHz": 37.0, "highest_NQR_line_MHz": 11.1}, "Si": {"Vzz_1e21_V_per_m2": -2.1, "asymmetry": 0.14}}}, "ground_state": {"method": "r²SCAN", "program": "dft", "energy_above_hull_meV_per_atom": 56, "magnetic_order": "ferromagnetic"}, "notes_on_the_results": {"notes": ["By Löwdin's projections, Mn's d orbitals hold 5.71 electrons, and dxy + dx²−y² − (dxz + dyz)/2 − dz² is +0.07, with z along the axis of Vzz. These counts move charge from anions to cations, so they compare only between sites with like neighbours, and to about 0.03 electron. A positive imbalance makes Vzz more positive, but uneven p orbitals, which aren't counted, often outweigh it.", "At Y, W and Si, a coarser mesh of k-points may change the gradient by up to a quarter, or by 0.04 × 10²¹ V/m² where it is small."]}, "run_times": {"this_property": ["r²SCAN single point with electric field gradients (5 atoms, 4,608 k-points, spin-polarised): 29 s on 16 vCPUs (AMD EPYC).", "r²SCAN single point with electric field gradients (5 atoms, 2,048 k-points, spin-polarised): 1.9 min on 4 vCPUs (Intel Xeon).", "r²SCAN single point (5 atoms, 1,568 k-points, spin-polarised): 1.9 min on 4 vCPUs (Intel Xeon).", "Together these used 23 vCPU-minutes."]}}